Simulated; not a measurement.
{"formula": "Ag7PbP3S12", "space_group": "P2_1/c", "property": "relaxed structure and ground state", "method": {"name": "PBE", "program": "VASP 6.6.1", "in_general": "The crystal is relaxed with density functional theory in VASP, a plane-wave PAW code, using PBE, a GGA functional, with spin. DFT starts from a learned potential's guess (PET-MAD or PET-OMat) where that lies near the starting structure, and from the starting structure too where the guess goes far. A few collinear magnetic orders are tried wherever a moment survives, and the relaxation keeps the starting symmetry unless such an order lowers it. All this is at 0 K, for perfectly ordered crystals, without zero-point energy, spin–orbit coupling, a Hubbard U or long-range dispersion forces. VASP gives the energies, forces and stresses, and our own optimiser moves the atoms and the cell, with the stress corrected for the finite cutoff.", "caveats": ["Spin–orbit coupling, which is left out, may narrow this gap. In our tests on 186 insulators with lead, pooled over methods from PBE and r²SCAN to hybrids and G₀W₀, it took 0.3 eV off the gap in the median, and up to 1.4."]}, "structure": {"cell": {"a": 10.998, "b": 10.141, "c": 21.764, "beta": 119.51}, "sites": [["Ag", "4e", 0.0224, 0.1093, 0.4185], ["Ag", "4e", 0.0342, 0.6076, 0.5701], ["Ag", "4e", 0.3101, 0.1142, 0.2389], ["Ag", "4e", 0.3332, 0.6221, 0.0863], ["Ag", "4e", 0.3528, 0.64, 0.9127], ["Ag", "4e", 0.39, 0.4972, 0.5284], ["Ag", "4e", 0.3818, 0.1039, 0.7558], ["Pb", "4e", 0.0809, 0.5355, 0.2951], ["P", "4e", 0.0348, 0.7456, 0.4208], ["P", "4e", 0.3164, 0.7433, 0.7316], ["P", "4e", 0.3347, 0.2477, 0.4035], ["S", "4e", 0.0784, 0.2465, 0.6882], ["S", "4e", 0.0965, 0.2503, 0.038], ["S", "4e", 0.1203, 0.2411, 0.3496], ["S", "4e", 0.1469, 0.5655, 0.4404], ["S", "4e", 0.1774, 0.599, 0.9561], ["S", "4e", 0.2027, 0.7183, 0.7836], ["S", "4e", 0.2417, 0.5846, 0.1698], ["S", "4e", 0.2812, 0.5869, 0.6632], ["S", "4e", 0.384, 0.0727, 0.871], ["S", "4e", 0.4117, 0.2511, 0.0109], ["S", "4e", 0.4128, 0.0896, 0.3723], ["S", "4e", 0.4754, 0.2451, 0.1963]], "relaxed_in": "PBE", "starting_structure": "a measured one from the Crystallography Open Database", "before_relaxation": {"space_group": "P2_1/c", "cell": {"a": 10.74, "b": 9.899, "c": 21.078, "beta": 118.68}, "sites": [["Ag", "4e", 0.0198, 0.1054, 0.4298], ["Ag", "4e", 0.0321, 0.6089, 0.5712], ["Ag", "4e", 0.3215, 0.1099, 0.2414], ["Ag", "4e", 0.3365, 0.6953, 0.0858], ["Ag", "4e", 0.3581, 0.6426, 0.9187], ["Ag", "4e", 0.3824, 0.5097, 0.5307], ["Ag", "4e", 0.3886, 0.1053, 0.7566], ["Pb", "4e", 0.0662, 0.5434, 0.2809], ["P", "4e", 0.0272, 0.7434, 0.417], ["P", "4e", 0.3133, 0.7493, 0.732], ["P", "4e", 0.3305, 0.2486, 0.4052], ["S", "4e", 0.0863, 0.2434, 0.6935], ["S", "4e", 0.1126, 0.2418, 0.0444], ["S", "4e", 0.115, 0.2376, 0.3516], ["S", "4e", 0.1424, 0.567, 0.4332], ["S", "4e", 0.173, 0.6031, 0.9599], ["S", "4e", 0.1973, 0.7095, 0.7837], ["S", "4e", 0.2389, 0.5788, 0.1696], ["S", "4e", 0.286, 0.5947, 0.66], ["S", "4e", 0.3788, 0.0693, 0.8726], ["S", "4e", 0.4021, 0.2494, 0.0137], ["S", "4e", 0.4211, 0.092, 0.3771], ["S", "4e", 0.4795, 0.2376, 0.1927]]}}, "values": {"volume_Å3_per_atom": 22.96, "density_g_per_cm3": 4.53, "formation_energy_eV_per_atom": -0.224, "band_gap_eV": 1.65, "least_direct_gap_eV": 1.65, "magnetic_order": "none"}, "measured": ["The calculation began from the structure of COD 4344998 (Fan et al., Inorganic Chemistry, 2017, doi:10.1021/acs.inorgchem.6b02667)."], "notes_on_the_results": {"notes": ["Relaxed Ag₇PbP₃S₁₂: space group P2_1/c, 92 atoms in the primitive cell, 22.96 Å³ per atom, 4.53 g/cm³", "Neighbours: Ag1 and Ag3 have 4 S at 2.54 to 2.75 Å and 1 Ag at 2.94 to 2.97 Å [AgS₄ tetrahedron, angles 94 to 120°]. Ag2 has 4 S (3 at 2.47 to 2.58 and 1 at 3.35 Å) and 1 Ag at 2.97 Å [AgS₄, with angles of 78 to 135°; 1 more S at 3.62 Å]. Ag4 has 3 S at 2.50 Å [AgS₃, with angles of 115, 120 and 121°]. Ag5 has 4 S at 2.54 to 2.68 Å [AgS₄, with angles of 92 to 123°]. Ag6 has 3 S (1 at 2.49, 1 at 2.50 and 1 at 2.58 Å) and 1 Ag at 3.22 Å [AgS₃, flat, with angles of 107, 108 and 145°]. Ag7 has 5 S (3 at 2.52 to 2.59 and 2 at 3.23 to 3.25 Å) and 1 Ag at 2.94 Å [1 more S at 3.80 Å]. Pb has 5 S at 2.89 to 3.16 Å [1 more S at 3.51 Å]. P1, P2 and P3 have 4 S at 2.04 to 2.13 Å. S1 and S3 have 1 P at 2.05 to 2.07 Å, 2 Ag (1 at 2.60 to 2.63 and 1 at 3.25 to 3.35 Å) and 1 Pb at 2.95 to 3.16 Å. S2, S10 and S12 have 1 P at 2.04 to 2.06 Å and 2 Ag at 2.52 to 2.75 Å. S4 and S9 have 1 P at 2.12 to 2.13 Å, 2 Ag at 2.49 to 2.58 Å and 1 Pb at 2.89 to 3.10 Å. S5, S7 and S11 have 1 P at 2.08 to 2.11 Å and 3 Ag at 2.50 to 2.68 Å. S6 has 1 P at 2.07 Å, 1 Ag at 2.59 Å (P–S–Ag 113°) and 1 Pb at 2.90 Å. S8 has 1 P at 2.08 Å and 3 Ag (1 at 2.47, 1 at 2.54 and 1 at 3.23 Å). The shortest Ag–P distance is 3.49 Å and Ag–Pb 4.00 Å.", "DFT ends in this structure both from the starting structure and from a learned potential's guess.", "Formation energy: −0.224 eV per atom, from fcc Ag (space group Fm-3m), fcc Pb (space group Fm-3m), black P (space group Cmce; measured enthalpies usually start from red P or else from white P, which lies higher) and orthorhombic S₈ (space group Fddd).", "Magnetism: no moments survive from a start with parallel spins.", "Band gap (PBE): 1.65 eV, direct, at Γ. Spin–orbit coupling, which is left out, may narrow this gap. In our tests on 186 insulators with lead, pooled over methods from PBE and r²SCAN to hybrids and G₀W₀, it took 0.3 eV off the gap in the median, and up to 1.4."]}, "run_times": {"this_calculation": ["The learned potential PET-MAD, first guess at the structure, which DFT may not use (92 atoms): 18 s on 4 vCPUs (Intel Xeon).", "VASP, PBE single point, 3 runs (92 atoms): from 26 min (4 k-points, spin-polarised, light settings) to 52 min (12 k-points) on 32 vCPUs, summing to 1.8 h.", "The learned potential PET-OMat, finite-difference Hessian to precondition DFT's relaxation, 2 runs (92 atoms): 29 to 41 s each on 4 vCPUs.", "VASP, PBE relaxation, 2 runs (92 atoms, 4 k-points): 4.4 h (11 steps) and 4.5 h (10 steps) on 32 vCPUs (AMD EPYC).", "VASP, PBE single point with band energies (92 atoms, 9 k-points, bands at 43 k-points): 4.6 h on 32 vCPUs (AMD EPYC).", "Together these used 490 vCPU-hours."]}}